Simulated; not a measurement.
{"formula": "CrVO4", "space_group": "C2/m", "property": "magnetic ground state among collinear orders", "method": {"name": "r²SCAN+U (U = 1 eV on Cr and 1 eV on V)", "program": "dft", "known_error": "On oxides and halides with a U in our tests, it told rightly whether a magnet has a net moment or is an antiferromagnet in 158 of 184, missed measured ordered moments by 0.3 μB on average, and gave an order to 10 of 11 that really have none. Its competing phases and elements may have used one too. Put on one zero, their energies agreed within 0.13 meV per atom in nine of ten, but about one magnetic run in fifty ended in another state."}, "notes": ["The moments are spins alone, and a site's is that within a sphere whose radius is about 0.4 of its atom's shortest bond.", "A label such as Cr1 counts that element's sites, in the structure's order.", "A real form can lie above another if it is made at high pressure or temperature. DFT can also misrank two forms, as r²SCAN puts rutile above anatase, and hcp Co above bcc.", "In our tests on oxides, the gap in r²SCAN with a U missed measured ones by 0.5 eV on average, and was about as often too wide as too narrow."], "caution": "Some of these results are doubtful; see the notes after them.", "values": {"magnetic_order": "antiferromagnetic", "kind_of_order_is_decided_in_this_method": true, "net_moment_μB_per_formula_unit": 0.0, "site_moments_μB": {"Cr1": [2.34, -2.34], "Cr2": [2.33, -2.33], "V2": [0.06, -0.06]}, "list_of_orders": [{"order": "the ground state's order (spins opposed in none of the Cr1–Cr2 pairs at 3.09 Å, all of the Cr2–Cr2 pairs at 4.81 Å and all at 4.91 Å)", "energy_meV_per_magnetic_atom": -3.1}, {"order": "spins opposed in none of the Cr1–Cr2 pairs at 3.09 Å, half of the Cr2–Cr2 pairs at 4.81 Å and none at 4.91 Å", "energy_meV_per_magnetic_atom": -0.5}, {"order": "spins opposed in none of the Cr1–Cr2 pairs at 3.09 Å, half of the Cr2–Cr2 pairs at 4.81 Å and all at 4.91 Å", "energy_meV_per_magnetic_atom": -0.2}, {"order": "parallel spins", "energy_meV_per_magnetic_atom": 0}, {"order": "spins opposed in all of the Cr1–Cr2 pairs at 3.09 Å, half of the Cr2–Cr2 pairs at 4.81 Å and none at 4.91 Å", "energy_meV_per_magnetic_atom": 2.6}]}, "structure": {"cell": {"a": 9.802, "b": 8.846, "c": 6.821, "beta": 107.36}, "sites": [["Cr", "4g", 0, 0.1796, 0], ["Cr", "4i", 0.2024, 0, 0.3575], ["V", "4h", 0, 0.2514, 0.5], ["V", "4i", 0.2743, 0, 0.8986], ["O", "4i", 0.1395, 0, 0.0408], ["O", "4i", 0.2069, 0, 0.6401], ["O", "8j", 0.0456, 0.153, 0.2996], ["O", "8j", 0.1347, 0.3402, 0.0274], ["O", "8j", 0.1447, 0.3535, 0.6107]], "relaxed_in": "r²SCAN+U (U = 1 eV on Cr and 1 eV on V)", "starting_structure": "a measured one from the Crystallography Open Database"}, "ground_state": {"method": "r²SCAN+U", "program": "dft", "energy_above_hull_meV_per_atom": 12}, "notes_on_the_results": {"notes": ["By their coarse meshes of k-points, the list's energies can be several meV off.", "The crystal lies 12 meV per atom above another structure of this formula, a measured one (COD 1537316) in space group Cmcm.", "Spins are parallel out to 3.18 Å, and opposed in all of the Cr2–Cr2 pairs at 4.81 Å and in all at 4.91 Å. The spins form (001) layers 1.9 to 2.3 Å apart, three up and three down.", "This is the lowest state found from 23 collinear starts. The list's distances and energies, per Cr, are from rougher runs with fewer k-points, on the structure relaxed from parallel spins. With the full k-points, and relaxed only where that promised a gain, this state lies 3.1 meV per Cr below parallel spins. Relaxing this order promised next to no gain, so its structure is the one to which the parallel start relaxed. The list leaves out further states, from +0.4 up."]}}